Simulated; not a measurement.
{"formula": "Sc3PbC", "space_group": "Pm-3m", "property": "Bader charges", "method": {"name": "r²SCAN, with Bader's analysis of the density", "program": "our DFT code", "known_error": "In our tests on over 100 crystals, our DFT code's and VASP's mean charges of an element differed by 0.01 e in the median, and by about 0.3 e at most, in perchlorates, where our DFT code's match a calculation with all the electrons."}, "notes": ["A Bader charge is not an oxidation state: in a salt it's usually smaller, and in an alloy it also counts how the atoms share the space.", "Our own script averages the atoms' charges, and gives any maximum of the density on a bond between two like atoms of a non-metal or metalloid to those atoms.", "Electrons between the atoms, as in an electride, count as an atom's unless the density has a maximum there.", "The values leave out spin–orbit coupling."], "structure": {"cell": {"a": 4.546}, "sites": [["Sc", "3c", 0, 0.5, 0.5], ["Pb", "1a", 0, 0, 0], ["C", "1b", 0.5, 0.5, 0.5]], "relaxed_in": "r²SCAN", "starting_structure": "a calculated one from the Materials Project"}, "values": {"mean_charges_e": {"Sc": 1.52, "Pb": -2.16, "C": -2.41}, "mean_basin_volumes_Å3": {"Sc": 11.8, "Pb": 40.5, "C": 18.1}}, "ground_state": {"method": "r²SCAN", "program": "our DFT code", "energy_above_hull_meV_per_atom": 0, "magnetic_order": "none"}, "run_times": {"this_property": ["Our DFT code, r²SCAN single point with Bader charges (5 atoms, 11×11×11 k-mesh): 9 s on 4 vCPUs (AMD EPYC)."]}}